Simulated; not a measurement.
{"formula": "Rb2NaMnO4", "space_group": "P2_1/m", "property": "band gap and magnetic moments under pressure", "method": {"name": "r²SCAN+U (U = 1.7 eV on Mn), from cells of slightly less and more volume with the shape and atoms relaxed, at 0 K", "program": "dft", "known_error": "In our tests of r²SCAN on nine mostly stiff crystals without moments, the gap's dE/d ln V was on average 1.0 eV from the measured one and its dE/dP 7 meV per GPa, though a soft crystal's error per GPa can be many times that, and those tests say nothing of a magnet's slopes."}, "notes": ["The remaining notes are on the crystal's structure and ground state.", "In our tests on oxides, the gap in r²SCAN with a U missed measured ones by 0.5 eV on average, and was about as often too wide as too narrow.", "r²SCAN+U can choose the wrong magnetic order, or give one to a crystal that really has none."], "caution": "Some of these results are doubtful; see the notes after them.", "structure": {"cell": {"a": 5.903, "b": 5.963, "c": 7.869, "beta": 92.45}, "sites": [["Rb", "2e", 0.1298, 0.25, 0.1749], ["Rb", "2e", 0.6953, 0.25, 0.489], ["Na", "2e", 0.6205, 0.25, 0.9702], ["Mn", "2e", 0.2015, 0.25, 0.7446], ["O", "2e", 0.2002, 0.25, 0.5307], ["O", "2e", 0.9338, 0.25, 0.8145], ["O", "4f", 0.3423, 0.0218, 0.8242]], "relaxed_in": "r²SCAN+U (U = 1.7 eV on Mn)", "starting_structure": "a measured one from the Crystallography Open Database"}, "values": {"gap_slope_with_pressure_meV_per_GPa": 12.1, "gap_slope_with_log_volume_eV": -0.41, "least_direct_gap_slope_with_log_volume_eV": -0.91, "log_moment_slope_with_log_volume": 0.08, "hydrostatic_bulk_modulus_GPa": 33.8}, "ground_state": {"method": "r²SCAN+U", "program": "dft", "energy_above_hull_meV_per_atom": 0, "band_gap_eV": 2.22, "magnetic_order": "ferromagnetic", "kind_of_order_is_decided_in_this_method": false}, "notes_on_the_results": {"notes": ["With 2% less and more volume (steps of 0.02 in ln V), and the shape and atoms relaxed, in the same magnetic order, the pressure changes by +0.70 and −0.66 GPa, which is a bulk modulus of 33.8 GPa. Each 1% of volume changes a by 0.49%, b by 0.37% and c by 0.14%, and the angles too.", "The r²SCAN+U gap changes by +8 meV when squeezed and by −9 meV when stretched, so dE/d ln V is −0.41 eV and dE/dP is 12.1 meV per GPa.", "The least direct gap changes by +20 meV when squeezed and by −16 meV when stretched, so its dE/d ln V is −0.91 eV and its dE/dP is 26.8 meV per GPa.", "The integral of the spin density's size, which is 0.29 μB per atom, changes by −0.15% when squeezed and by +0.16% when stretched, so d ln m/d ln V is 0.08. The net moment doesn't change.", "A slope of under 1 eV in the volume is within the method's error, so even its sign is unsure.", "The remaining notes are on the crystal's structure and ground state.", "The magnetic order is undecided, since the lowest states are too close to rank with confidence.", "The gap depends on the order: in r²SCAN+U and on the same k-points, another state, with opposed spins and no net moment, has a gap that is 0.18 eV wider."]}, "run_times": {"this_property": ["r²SCAN+U relaxation in a fixed cell, 9 runs (16 atoms, 150 k-points, spin-polarised): from 36 s (5 steps) to 56 s (6 steps) on 16 vCPUs (AMD EPYC), summing to 6.7 min.", "r²SCAN+U single point with band energies, 3 runs (16 atoms, 150 k-points, bands at 62 k-points, spin-polarised): 21 to 30 s each on 16 vCPUs (AMD EPYC), summing to 73 s.", "Together these used 2.1 vCPU-hours."]}}